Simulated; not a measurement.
{"formula": "Si2Se3S", "space_group": "Cm", "property": "point defect", "of": {"defect": "S on Si's site"}, "method": {"name": "r²SCAN+rVV10 supercell at one k-point, searched from several starting structures in PBEsol, corrected for its size, and set against HSE06's band edges", "program": "VASP 6.6.1, with our DFT code for the band edges and the permittivity, and pydefect 0.10.1 for the correction", "known_error": "This sort of defect wasn't checked systematically, but donors' levels deeper than 0.1 eV were 0.4 eV from measured ones on average, and anion vacancies' 0.6 eV; formation energies were 0.5 eV off for Schottky and Frenkel pairs, nearly all in halides, and a like calculation of neutral oxygen vacancies was 0.8 eV off."}, "notes": ["Charges from +2 to −2 were calculated, in a supercell of 48 atoms whose images lie 11.5 Å apart. There, at one mean-value k-point, away from Γ, VASP relaxed 19 defect structures with PBEsol, and then, with r²SCAN+rVV10, the best at each charge that the defect held. A relaxation stops, often at its first step in the second functional, once it is predicted to gain under 4 meV more in the first or 8 meV in the second, and that gain is counted. One that runs out of steps may have up to 50 meV left. The size correction (after Kumagai and Oba) uses a static permittivity of 4.0 to 8.8 by axis.", "Only the nearest neighbours are listed, so longer bonds may be left out.", "The remaining notes are on the crystal's structure and ground state.", "The gap in r²SCAN+rVV10 is typically 20 to 30% too narrow, by our tests."], "caution": "Some of these results are doubtful; see the notes after them.", "values": {"stable_charges": null, "transition_levels": null, "formation_energy_with_fermi_level_at_valence_band_top_eV": null, "formation_energy_with_fermi_level_in_mid_gap_eV": null}, "structure": {"cell": {"a": 11.293, "b": 5.759, "c": 5.856, "beta": 121.02}, "sites": [["Si", "4b", 0, 0.2467, 0], ["Se", "2a", 0.1249, 0, 0.3472], ["Se", "2a", 0.3727, 0, 0.0863], ["Se", "2a", 0.6225, 0, 0.9012], ["S", "2a", 0.8865, 0, 0.6876]], "relaxed_in": "r²SCAN+rVV10", "starting_structure": "a calculated one from the Open Quantum Materials Database"}, "ground_state": {"method": "r²SCAN+rVV10", "program": "our DFT code", "energy_above_hull_meV_per_atom": 17, "magnetic_order": "none"}, "notes_on_the_results": {"notes": ["The band edges are HSE06's, by our DFT code, 2.9 eV apart. Aligned by the mean electrostatic potential, HSE06's valence-band top lies 0.36 eV below r²SCAN+rVV10's, and its conduction-band bottom 0.28 eV above r²SCAN+rVV10's, whose gap is 2.25 eV with the supercell's settings. Unless it is said below, a deep level stays put while those edges move, so its depth changes by that edge's shift.", "The defect's levels aren't settled, since at a charge of +2 and −2 the whole cell rearranged. Started from the same rearrangement, the perfect supercell gains nothing that matters in PBEsol, so the rearrangement is the defect's own, and reaches too far for this cell.", "The study goes on without counting those runs of the defect, so none of the numbers below is settled. As the Fermi level rises through the gap, the defect's charge goes from +1 to 0, then −1, then −2. (+1/0) lies 0.16 eV above the valence-band top and 2.73 eV below the conduction-band bottom. (0/−1) lies 1.61 eV above the valence-band top and 1.28 eV below the conduction-band bottom. (−1/−2) lies 2.22 eV above the valence-band top and 0.67 eV below the conduction-band bottom.", "At a charge of +1, with one unpaired electron and 48% of the atoms' spin on one Se, it has 1 S at 2.10 Å and 2 Se at 2.24 to 2.37 Å, where Si had 1 S at 2.14 Å and 3 Se at 2.28 Å (of which 1 Se is now 2.73 Å away), and lies 0.6 Å off the site, and 2 Se atoms have moved 0.9 to 1.0 Å off their sites. At a charge of 0, it has 3 Se at 2.23 to 2.38 Å and 1 S at 2.64 Å, where Si had 1 S at 2.14 Å and 3 Se at 2.28 Å, and lies 0.4 Å off the site. At a charge of −1, with one unpaired electron and 78% of the atoms' spin on one S and one Se, it has 2 Se at 2.20 to 2.25 Å, where Si had 1 S at 2.14 Å and 3 Se at 2.28 Å (of which 1 Se is now 2.98 Å away and 1 S is now 2.83 Å away), and lies 1.0 Å off the site, and one Se atom has moved 0.9 Å towards the defect's site. At a charge of −2, it has 1 S at 2.03 Å and 1 Se at 2.29 Å, where Si had 1 S at 2.14 Å and 3 Se at 2.28 Å (of which 2 Se are now 3.19 to 3.69 Å away), and lies 1.3 Å off the site, and one S atom has moved 0.9 Å off its site.", "Formation energy, not settled: 2.55 eV with the Fermi level in mid-gap (2.39 eV at the valence-band top and 0.60 eV at the conduction-band bottom), under the conditions of growth that favour the defect most, with chemical potentials, counted from the elements at 0 K, of −0.37 eV for S and −1.51 eV for Si, in equilibrium with elemental Se, solid SiS₂ from the Materials Project and solid SiSe₂ (structure by analogy). Under the conditions that favour it least, it costs 2.27 eV more. These energies put the crystal 17 meV per atom above its competing phases of other formulas, which is within the functional's error, so it is taken as level with them, which narrows the chemical potentials' range or fixes them.", "At a charge of −1 the defect can capture a hole from the valence-band top, which frees 1.61 eV. Its luminescence isn't settled, since its levels aren't, so these numbers are only for information. The atoms then move, by 11.6 amu^½ Å in mass-weighted distance, and give 0.73 eV to phonons, so the emission peaks at 0.88 eV. Of that relaxation, 0.07 eV is the correction for the cell's size, mostly for the ions' polarisation beyond it. The motion and its forces are only those within the cell. By the forces that set off that motion, the phonons' mean energy is 17 meV, and so the Huang–Rhys factor is 42. That makes the band 0.27 eV wide at half its height in the cold, and 0.47 eV at 300 K. The two states' parabolas cross 0.27 eV up, which is the classical barrier to capture without light. Any error in HSE06's gap passes into these energies.", "At a charge of +2, 0 and −2 at least one starting structure didn't settle, or rearranged the whole cell, and is left out. (+1/0) lies inside r²SCAN+rVV10's own valence band, and is in the gap only if it really stays put while that edge moves to HSE06's.", "These further numbers aren't settled. States at a charge of +2 and −2 aren't counted, since the whole cell rearranged. If they are counted, then by r²SCAN+rVV10's own states, at +2, +1, 0, −1 and −2, (+2/+1) lies 0.06 eV above the valence-band top, and (−1/−2) lies 0.90 eV below the conduction-band bottom."]}, "run_times": {"this_property": ["Our DFT code, r²SCAN single point, 2 runs (6 atoms): 9 s (60 k-points) and 13 s (245 k-points) on 4 vCPUs (AMD EPYC).", "Our DFT code, r²SCAN single point with band energies, 3 runs (6 atoms): from 8 s (60 k-points, bands at 15 k-points) to 16 s (60 k-points, bands at 118 k-points) on 4 vCPUs (AMD EPYC), summing to 36 s.", "Our DFT code, HSE06 single point with band energies (6 atoms, 60 k-points, bands at 3 k-points): 42 s on 16 vCPUs (AMD EPYC).", "Our DFT code, r²SCAN DFPT Γ-point phonons, permittivity and Born charges with their ground state (6 atoms, 120 k-points, further k-points of its own for the field's response): 22 s on 16 vCPUs (AMD EPYC).", "pydefect, finite-size charge corrections, 21 runs: 2 to 4 s each on 4 vCPUs, summing to 51 s.", "Its runs, timed or not, include those on the perfect crystal, and any on an element, but not those behind its hull of competing phases."]}}